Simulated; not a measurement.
{"molecule": "Zr(SiH3)(OMe)3", "what": "How trimethoxo(silyl)zirconium ionises, takes up an electron and breaks into ions, in the gas", "formula": "C3H12O3SiZr", "ligands": {"SiH3": "silyl", "OMe": "methoxo"}, "about": "Each species is calculated as one molecule in vacuum, in its lowest form found. Molecules are chosen to fill series, and some have never been made.", "series": ["The ions of M(SiH3)(OMe)3, in the gas", "The ions of Zr(OMe)3X, in the gas", "The ions of Zr(SiH3)X3, in the gas", "The ions of Zr(SiH3)₄₋ₙ(OMe)ₙ, in the gas", "Ions by the loss of SiH3 from M(SiH3)(OMe)3, in the gas", "Ions by the loss of X from Zr(OMe)3X, in the gas", "Ions by the loss of SiH3 from Zr(SiH3)X3, in the gas", "Ions by the loss of OMe from M(SiH3)(OMe)3, in the gas", "Ions by the loss of OMe from Zr(OMe)3X, in the gas", "Ions by the loss of X from Zr(SiH3)X3, in the gas"], "method": {"program": "PySCF 2.15.1, with density fitting. Our own code converges most of its orbitals, by direct minimisation, moves the atoms, and does some of its sums in a faster order.", "structures": "Relaxed in ωB97X-D3(BJ) and def2-TZVP (def2-SVP on C and H past 12 atoms), with core potentials beyond Kr, and with diffuse s and p functions for an anion. Differences of its forces gave the harmonic vibrations. Hirshfeld's charges and spins rest on spherical, spin-restricted Hartree–Fock atoms in their ground configurations, with fractional fillings.", "search": "A neutral's shapes, conformers and spins were searched with the learned potential OrbMol-v2, and then with DFT. Each ion was relaxed in its likely spins, first in def2-SVP, from the neutral's structure, from forms that the potential proposed and, with up to 8 atoms, from stretched and bent ones. It's the lowest form that any start reached, even if its bonds changed. Other isomers weren't searched for, and may lie lower.", "energies": "Differences of single points on those structures, with all electrons and scalar relativity (X2C), in x2c-TZVPPall with diffuse s, p and d functions (on H, x2c-TZVPall with a diffuse s). Each electronic state is the lowest found in ωB97X-D3(BJ), and the other methods start from it. Open shells are unrestricted, and so is a singlet where that was found to lower it. The main method is ωB97M-V, whose VV10 term is added after convergence, and B2GP-PLYP is a double hybrid. Each species has the spin that is lowest in ωB97M-V, unless all three other functionals put another lower. PBE0, and r²SCAN more so, tend to spread a hole or an extra electron too widely, which makes such ions too stable. An anion counts only if it holds its electron, in ωB97M-V and at its own structure, since the energy of one that doesn't depends on the basis.", "shared_terms": "Every method's value includes the same spin–orbit shift, from two-component X2C with Boettger's screening, in a split-valence basis, with 30% exact and 70% non-collinear Slater exchange, whose spin part is scaled where a transition metal's spin would otherwise change. In tests that scaling itself lowered a state by up to 0.14 eV (2% of an ionisation energy), and which states had it isn't recorded. The shift can also miss much of a degenerate level's lowering, which matters most in small radicals of heavy metals. Adiabatic values and thresholds are for 0 K, with the same unscaled zero-point energies. Vertical ones have none. An affinity is positive where the anion lies below the neutral.", "neutrals_whose_search_was_refined_in_PBE0-D3(BJ)_in_dft": ["Zr(SiH3)(OMe)3", "Zr(OMe)3", "SiH3", "Zr(SiH3)(OMe)2", "OCH3"]}, "checks_against_measurements": ["On 24 measured vertical ionisation energies of transition metals' compounds (d⁰ and d¹⁰ halides and oxides, metallocenes and two carbonyls), ωB97M-V is off by a mean of 0.22 eV (2.3%), which passes the limit of 5% that was set beforehand, as do its trends. It had no case like this one, so this counts as unchecked.", "On 23 measured adiabatic ionisation energies of transition metals' compounds (small oxides, carbonyls, Cp compounds and three monofluorides), ωB97M-V is off by a mean of 0.22 eV (2.9%), which passes the limit of 5% that was set beforehand, as do its trends. It had no case like this one, so this counts as unchecked.", "On 36 measured adiabatic electron affinities of transition metals' compounds (mostly oxides and carbonyls, with only two halides), ωB97M-V is off by a mean of 0.20 eV (9.8%), which passes the limit of 12% that was set beforehand, as do its trends. It had no case like this one, so this counts as unchecked.", "On 14 measured vertical detachment energies (two thirds of them of metal halides' closed-shell anions), ωB97M-V is off by a mean of 0.13 eV (2.7%), but that is too few to judge. It gave no value for 1 more. Its mean signed error is -2.0%, and its largest is 0.22 eV. Its differences between related molecules are 17% off, and 5 of the 5 that are clearly not zero have the right sign. The other methods' mean errors are PBE0-D3(BJ) 11.1% on 14, r²SCAN-D4 15.0% on 14, B2GP-PLYP-D3(BJ) 5.4% on 14, CCSD(T) 1.2% on 14.", "On 16 measured thresholds of dissociative ionisation (of halomethanes, three hydrides and three carbonyls), ωB97M-V is off by a mean of 0.25 eV (2.1%), which passes the limit of 3% that was set beforehand, as do its trends. It had no case like this one, so this counts as unchecked.", "Vertical affinities and the other thresholds have no check of their own."], "check_of_the_search": "120 of these molecules, of up to 25 atoms, were drawn at random and calculated again from other starts, with twice the search. Of 63 main-group ones, 59 kept their ionisation energies and adiabatic affinity within 0.05 eV (about 0.5% of an ionisation energy), and in 1 a value changed by over 0.2 eV or only one search found the ion. Of 57 with a transition metal, 54 kept their ionisation energies and adiabatic affinity within 0.05 eV (about 0.5% of an ionisation energy), and in none a value changed by over 0.2 eV or only one search found the ion.", "check_in_a_second_code": "Psi4 1.11 repeated ωB97M-V's single points for 56 small molecules drawn at random, from its own first guess and with no search for the electronic state. Of 99 adiabatic ionisation energies and affinities, 88 agree within 0.02 eV (about 0.2% of an ionisation energy, or 1% of an affinity), and 9 differ by over 0.1 eV. In 8 of those Psi4's total energies are the higher, as they would be if it stopped in a higher state. The median difference is 0.3 meV. ", "doubts": ["Some of these results are doubtful; see the notes after them."], "ionisation": {"vertical_ionisation_energy": {"eV": {"ωB97M-V": 8.5, "PBE0-D3(BJ)": 8.27, "r²SCAN-D4": 8.12, "B2GP-PLYP-D3(BJ)": 8.28}, "agreement": "They agree on its sign, and span 0.38 eV (4% of ωB97M-V's).", "of_which_eV": {"spin–orbit": 0.0}}, "adiabatic_ionisation_energy": {"eV": {"ωB97M-V": 7.77, "PBE0-D3(BJ)": 7.58, "r²SCAN-D4": 7.48, "B2GP-PLYP-D3(BJ)": 7.56}, "agreement": "They agree on its sign, and span 0.29 eV (4% of ωB97M-V's).", "of_which_eV": {"zero-point": 0.0, "spin–orbit": 0.0}}, "the_ion's_relaxation_from_the_neutral's_structure_in_ωB97M-V_eV": -0.72, "the_orbital_that_is_emptied_in_ωB97M-V": {"percent_on": {"Si 3p": 57, "Zr 4d": 17, "H 1s": 10, "Zr 5s": 7, "Si 3s": 4, "beyond the free atoms' filled and partly filled shells": 5}, "rms_radius_Å": 1.7, "without_that_electron_it_is_a": "doublet"}}, "attachment": {"adiabatic_electron_affinity": {"eV": {"ωB97M-V": 0.11, "PBE0-D3(BJ)": 0.12, "r²SCAN-D4": 0.19, "B2GP-PLYP-D3(BJ)": -0.05}, "agreement": "They leave its sign open, as one is within 0.05 eV of zero, and span 0.24 eV (218% of ωB97M-V's).", "of_which_eV": {"zero-point": 0.1, "spin–orbit": 0.0}}, "anion's_vertical_detachment_energy": {"eV": {"ωB97M-V": 1.05, "PBE0-D3(BJ)": 1.05, "r²SCAN-D4": 1.05, "B2GP-PLYP-D3(BJ)": 0.92}, "agreement": "They agree on its sign, and span 0.13 eV (12% of ωB97M-V's).", "of_which_eV": {"spin–orbit": 0.0}}, "the_extra_electron's_orbital_in_the_relaxed_anion_in_ωB97M-V": {"percent_on": {"Zr 4d": 68, "Zr 5s": 16, "O 2p": 4, "beyond the free atoms' filled and partly filled shells": 5}, "rms_radius_Å": 1.9, "without_that_electron_it_is_a": "singlet"}, "notes": ["At the neutral's structure, Zr(SiH3)(OMe)3⁻ isn't bound in these calculations, so no vertical affinity is given.", "With its dipole of 4.2 D in ωB97M-V, the neutral may hold an electron very weakly at its own structure, farther out than these bases reach."]}, "breaking": {"a_threshold_is": "The least energy that an electron has to bring, for two parts at rest in their lowest forms. An ion can appear later than that, since no barrier or rate of breaking is calculated, and attachment happens only at the molecule's resonances, which aren't calculated either. A negative threshold means that the step gives out energy. To break a bond into neutrals or an ion pair, an electron usually has to excite the molecule first, which can take several eV more than the energy given. Only the breaks that are listed were calculated, and another, such as one within a ligand or the loss of H2 or HX, may need less.", "breaks": [{"parts": [{"species": "Zr(OMe)3", "name": "trimethoxozirconium", "spins": {"Zr(OMe)3": "doublet", "Zr(OMe)3⁺": "singlet", "Zr(OMe)3⁻": "singlet"}, "in_ωB97M-V_eV": {"adiabatic ionisation energy": 5.87, "adiabatic electron affinity": 0.25}}, {"species": "SiH3", "name": "silyl radical", "spins": {"SiH3": "doublet", "SiH3⁺": "singlet", "SiH3⁻": "singlet"}, "in_ωB97M-V_eV": {"adiabatic ionisation energy": 7.97, "adiabatic electron affinity": 1.45}}], "thresholds": [{"bond dissociation energy at 0 K": "Zr(SiH3)(OMe)3 → Zr(OMe)3 + SiH3", "eV": {"ωB97M-V": 2.68, "PBE0-D3(BJ)": 2.6, "r²SCAN-D4": 2.48, "B2GP-PLYP-D3(BJ)": 2.7}, "agreement": "They agree on its sign, and span 0.22 eV (8% of ωB97M-V's).", "of_which_eV": {"zero-point": -0.08, "spin–orbit": 0.0}}, {"dissociative ionisation": "e⁻ + Zr(SiH3)(OMe)3 → Zr(OMe)3⁺ + SiH3 + 2 e⁻", "eV": {"ωB97M-V": 8.56, "PBE0-D3(BJ)": 8.48, "r²SCAN-D4": 8.35, "B2GP-PLYP-D3(BJ)": 8.52}, "agreement": "They agree on its sign, and span 0.21 eV (2% of ωB97M-V's).", "of_which_eV": {"zero-point": -0.04, "spin–orbit": 0.0}, "dissociation_energy_of_Zr(SiH3)(OMe)3⁺_into_these_in_ωB97M-V_eV": 0.79}, {"dissociative ionisation": "e⁻ + Zr(SiH3)(OMe)3 → Zr(OMe)3 + SiH3⁺ + 2 e⁻", "eV": {"ωB97M-V": 10.66, "PBE0-D3(BJ)": 10.83, "r²SCAN-D4": 10.82, "B2GP-PLYP-D3(BJ)": 10.72}, "agreement": "They agree on its sign, and span 0.17 eV (2% of ωB97M-V's).", "of_which_eV": {"zero-point": -0.06, "spin–orbit": 0.0}, "dissociation_energy_of_Zr(SiH3)(OMe)3⁺_into_these_in_ωB97M-V_eV": 2.89}, {"dissociative attachment": "e⁻ + Zr(SiH3)(OMe)3 → Zr(OMe)3⁻ + SiH3", "eV": {"ωB97M-V": 2.43, "PBE0-D3(BJ)": 2.4, "r²SCAN-D4": 2.31, "B2GP-PLYP-D3(BJ)": 2.4}, "agreement": "They agree on its sign, and span 0.12 eV (5% of ωB97M-V's).", "of_which_eV": {"zero-point": -0.14, "spin–orbit": 0.0}, "dissociation_energy_of_Zr(SiH3)(OMe)3⁻_into_these_in_ωB97M-V_eV": 2.54}, {"dissociative attachment": "e⁻ + Zr(SiH3)(OMe)3 → Zr(OMe)3 + SiH3⁻", "eV": {"ωB97M-V": 1.24, "PBE0-D3(BJ)": 1.29, "r²SCAN-D4": 1.21, "B2GP-PLYP-D3(BJ)": 1.46}, "agreement": "They agree on its sign, and span 0.25 eV (20% of ωB97M-V's).", "of_which_eV": {"zero-point": -0.13, "spin–orbit": 0.0}, "dissociation_energy_of_Zr(SiH3)(OMe)3⁻_into_these_in_ωB97M-V_eV": 1.35}, {"ion pair": "e⁻ + Zr(SiH3)(OMe)3 → Zr(OMe)3⁺ + SiH3⁻ + e⁻", "eV": {"ωB97M-V": 7.11, "PBE0-D3(BJ)": 7.16, "r²SCAN-D4": 7.08, "B2GP-PLYP-D3(BJ)": 7.28}, "agreement": "They agree on its sign, and span 0.20 eV (3% of ωB97M-V's).", "of_which_eV": {"zero-point": -0.09, "spin–orbit": 0.0}}]}, {"parts": [{"species": "Zr(SiH3)(OMe)2", "name": "dimethoxo(silyl)zirconium", "spins": {"Zr(SiH3)(OMe)2": "doublet", "Zr(SiH3)(OMe)2⁺": "singlet", "Zr(SiH3)(OMe)2⁻": "triplet"}, "in_ωB97M-V_eV": {"adiabatic ionisation energy": 6.13, "adiabatic electron affinity": 0.64}}, {"species": "OCH3", "name": "methoxy radical", "spins": {"OCH3": "doublet", "OCH3⁺": "singlet", "OCH3⁻": "singlet"}, "in_ωB97M-V_eV": {"adiabatic ionisation energy, to OCH3⁺ (rearranged)": 7.17, "adiabatic electron affinity": 1.46}, "notes": ["OCH3⁺ has 1 stretched or broken C–H bond (1.89 Å) and 1 new O–H contact at a bonding distance (0.98 Å).", "In the search's def2-SVP, the lowest form with the neutral's bonds is a triplet 3.5 eV higher, which may not be a minimum."]}], "thresholds": [{"bond dissociation energy at 0 K": "Zr(SiH3)(OMe)3 → Zr(SiH3)(OMe)2 + OCH3", "eV": {"ωB97M-V": 5.1, "PBE0-D3(BJ)": 4.95, "r²SCAN-D4": 4.93, "B2GP-PLYP-D3(BJ)": 5.25}, "agreement": "They agree on its sign, and span 0.32 eV (6% of ωB97M-V's).", "of_which_eV": {"zero-point": -0.15, "spin–orbit": 0.0}}, {"dissociative ionisation": "e⁻ + Zr(SiH3)(OMe)3 → Zr(SiH3)(OMe)2⁺ + OCH3 + 2 e⁻", "eV": {"ωB97M-V": 11.23, "PBE0-D3(BJ)": 11.03, "r²SCAN-D4": 10.98, "B2GP-PLYP-D3(BJ)": 11.27}, "agreement": "They agree on its sign, and span 0.29 eV (3% of ωB97M-V's).", "of_which_eV": {"zero-point": -0.1, "spin–orbit": 0.0}, "dissociation_energy_of_Zr(SiH3)(OMe)3⁺_into_these_in_ωB97M-V_eV": 3.46}, {"dissociative ionisation": "e⁻ + Zr(SiH3)(OMe)3 → Zr(SiH3)(OMe)2 + OCH3⁺ (rearranged) + 2 e⁻", "eV": {"ωB97M-V": 12.27, "PBE0-D3(BJ)": 12.32, "r²SCAN-D4": 12.37, "B2GP-PLYP-D3(BJ)": 12.42}, "agreement": "They agree on its sign, and span 0.15 eV (1% of ωB97M-V's).", "of_which_eV": {"zero-point": -0.04, "spin–orbit": 0.0}, "dissociation_energy_of_Zr(SiH3)(OMe)3⁺_into_these_in_ωB97M-V_eV": 4.5}, {"dissociative attachment": "e⁻ + Zr(SiH3)(OMe)3 → Zr(SiH3)(OMe)2⁻ + OCH3", "eV": {"ωB97M-V": 4.46, "PBE0-D3(BJ)": 4.24, "r²SCAN-D4": 4.19, "B2GP-PLYP-D3(BJ)": 4.71}, "agreement": "They agree on its sign, and span 0.52 eV (12% of ωB97M-V's).", "of_which_eV": {"zero-point": -0.22, "spin–orbit": 0.0}, "dissociation_energy_of_Zr(SiH3)(OMe)3⁻_into_these_in_ωB97M-V_eV": 4.57}, {"dissociative attachment": "e⁻ + Zr(SiH3)(OMe)3 → Zr(SiH3)(OMe)2 + OCH3⁻", "eV": {"ωB97M-V": 3.64, "PBE0-D3(BJ)": 3.58, "r²SCAN-D4": 3.54, "B2GP-PLYP-D3(BJ)": 3.75}, "agreement": "They agree on its sign, and span 0.21 eV (6% of ωB97M-V's).", "of_which_eV": {"zero-point": -0.18, "spin–orbit": 0.0}, "dissociation_energy_of_Zr(SiH3)(OMe)3⁻_into_these_in_ωB97M-V_eV": 3.75}, {"ion pair": "e⁻ + Zr(SiH3)(OMe)3 → Zr(SiH3)(OMe)2⁺ + OCH3⁻ + e⁻", "eV": {"ωB97M-V": 9.77, "PBE0-D3(BJ)": 9.66, "r²SCAN-D4": 9.6, "B2GP-PLYP-D3(BJ)": 9.77}, "agreement": "They agree on its sign, and span 0.17 eV (2% of ωB97M-V's).", "of_which_eV": {"zero-point": -0.13, "spin–orbit": 0.0}}]}], "notes": ["In ωB97M-V the lowest dissociative ionisation here is e⁻ + Zr(SiH3)(OMe)3 → Zr(OMe)3⁺ + SiH3 + 2 e⁻, at 8.56 eV. It's the lowest in the other methods too.", "In ωB97M-V the lowest dissociative attachment here is e⁻ + Zr(SiH3)(OMe)3 → Zr(OMe)3 + SiH3⁻, at 1.24 eV. It's the lowest in the other methods too."]}, "structures": [{"species": "Zr(SiH3)(OMe)3", "spin": "singlet", "in_ωB97X-D3(BJ)": {"parts": [{"part": "Zr", "count": 1, "Hirshfeld_charge_e": 0.75}, {"part": "SiH3", "count": 1, "distances_Å": {"Zr–Si": 2.736}, "Hirshfeld_charge_e": -0.21}, {"part": "OMe", "count": 3, "distances_Å": {"Zr–O": 1.916}, "Hirshfeld_charge_e": -0.18}], "angles_degrees": {"O–Zr–O": [114], "O–Zr–Si": [104, 105]}, "zero_point_energy_eV": 4.055, "atoms_Å": "Zr 0.000 0.000 0.000; Si -1.774 -0.450 2.034; H -1.409 0.250 3.308; H -3.168 0.005 1.721; H -1.905 -1.896 2.403; C -1.123 -1.689 -2.619; O -0.704 -0.991 -1.481; H -1.206 -1.008 -3.484; H -0.407 -2.490 -2.870; H -2.111 -2.147 -2.441; C 2.937 -1.114 1.050; O 1.668 -0.671 0.661; H 3.643 -0.267 1.113; H 3.332 -1.847 0.326; H 2.884 -1.597 2.040; C 0.011 3.270 -0.526; O -0.029 1.899 -0.250; H 1.048 3.644 -0.489; H -0.401 3.478 -1.528; H -0.586 3.825 0.218"}}, {"species": "Zr(SiH3)(OMe)3⁺", "spin": "doublet", "⟨S²⟩_in_ωB97M-V": 0.75, "starts_relaxed": {"by the learned potential": 32, "by DFT": 3}, "in_ωB97X-D3(BJ)": {"parts": [{"part": "Zr", "count": 1, "Hirshfeld_charge_e": 0.92, "Hirshfeld_spin": 0.31}, {"part": "SiH3", "count": 1, "distances_Å": {"Zr–Si": 3.02}, "Hirshfeld_charge_e": 0.38, "Hirshfeld_spin": 0.68}, {"part": "OMe", "count": 3, "distances_Å": {"Zr–O": 1.886}, "Hirshfeld_charge_e": -0.1, "Hirshfeld_spin": 0.0}], "angles_degrees": {"O–Zr–O": [116], "O–Zr–Si": [101, 102, 104]}, "zero_point_energy_eV": 4.051, "atoms_Å": "Zr 0.000 0.000 0.000; Si -1.771 -2.444 0.115; H -2.319 -2.361 1.485; H -2.710 -2.174 -0.995; H -0.738 -3.476 -0.126; C -1.919 2.637 0.486; O -1.186 1.439 0.287; H -2.983 2.392 0.619; H -1.805 3.293 -0.390; H -1.551 3.154 1.385; C 2.223 -0.429 2.398; O 1.223 -0.343 1.395; H 3.218 -0.453 1.930; H 2.074 -1.350 2.980; H 2.152 0.439 3.069; C 1.325 -0.094 -3.018; O 0.694 -0.149 -1.748; H 2.415 -0.181 -2.896; H 1.083 0.859 -3.512; H 0.962 -0.926 -3.639"}}, {"species": "Zr(SiH3)(OMe)3⁻", "spin": "doublet", "⟨S²⟩_in_ωB97M-V": 0.75, "starts_relaxed": {"by the learned potential": 32, "by DFT": 3}, "in_ωB97X-D3(BJ)": {"parts": [{"part": "Zr", "count": 1, "Hirshfeld_charge_e": 0.47, "Hirshfeld_spin": 0.8}, {"part": "SiH3", "count": 1, "distances_Å": {"Zr–Si": 2.78}, "Hirshfeld_charge_e": -0.46, "Hirshfeld_spin": 0.1}, {"part": "OMe", "count": 2, "distances_Å": {"Zr–O": 1.997}, "Hirshfeld_charge_e": -0.33, "Hirshfeld_spin": 0.03}, {"part": "OMe", "count": 1, "distances_Å": {"Zr–O": 2.0}, "Hirshfeld_charge_e": -0.36, "Hirshfeld_spin": 0.05}], "angles_degrees": {"O–Zr–O": [105, 106, 139], "O–Zr–Si": [88, 138]}, "zero_point_energy_eV": 3.958, "atoms_Å": "Zr 0.000 0.000 0.000; Si -1.232 -0.307 2.473; H -0.538 0.256 3.699; H -2.606 0.340 2.635; H -1.554 -1.713 2.943; C -2.672 -1.753 -0.703; O -1.402 -1.206 -0.754; H -3.399 -1.162 -1.300; H -2.681 -2.786 -1.109; H -3.060 -1.801 0.335; C 2.877 -1.280 -0.997; O 1.701 -0.563 -0.890; H 2.705 -2.300 -1.402; H 3.383 -1.400 -0.016; H 3.597 -0.776 -1.677; C -0.145 3.070 1.132; O 0.242 1.930 0.449; H -0.665 2.826 2.081; H 0.731 3.703 1.386; H -0.836 3.696 0.529"}}], "notes_on_the_results": {"doubts": ["The singlet of Zr(SiH3)(OMe)2⁻ lies too close to its triplet to be sure of its spin."]}, "run_times": ["ωB97X-D3(BJ) relaxations of a neutral species, with its vibrations, and its single points in four functionals and with spin–orbit coupling, and its ions at that structure, its Hartree–Fock orbitals and its dipole in small fields, in PySCF, 3 runs (15 to 20 atoms): 842 to 928 s each on 8 vCPUs (AMD EPYC).", "search over the ions' shapes, conformers and spins, with the learned potential OrbMol-v2, 5 runs (4 to 20 atoms): 14 to 72 s each on 4 vCPUs (AMD EPYC, Intel Xeon).", "ωB97X-D3(BJ) relaxations of a cation, with its vibrations, and its single points in four functionals and with spin–orbit coupling, in PySCF, 3 runs (15 to 20 atoms): 540 to 1,848 s each on 8 vCPUs (AMD EPYC).", "ωB97X-D3(BJ) relaxations of an anion, with its vibrations, and its single points in four functionals and with spin–orbit coupling, in PySCF, 3 runs (15 to 20 atoms): 777 to 1,566 s each on 8 vCPUs (AMD EPYC, Intel Xeon).", "ωB97X-D3(BJ) relaxations of a neutral species, with its vibrations, and its single points in four functionals and with spin–orbit coupling, and its ions at that structure, its Hartree–Fock orbitals and its dipole in small fields, in PySCF, 2 runs (4 to 5 atoms): 38 to 64 s each on 4 vCPUs (AMD EPYC, Intel Xeon).", "ωB97X-D3(BJ) relaxations of a cation, with its vibrations, and its single points in four functionals and with spin–orbit coupling, in PySCF, 2 runs (4 to 5 atoms): 35 to 71 s each on 4 vCPUs (AMD EPYC).", "ωB97X-D3(BJ) relaxations of an anion, with its vibrations, and its single points in four functionals and with spin–orbit coupling, in PySCF, 2 runs (4 to 5 atoms): 55 to 70 s each on 4 vCPUs (AMD EPYC)."]}